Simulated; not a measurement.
{"formula": "BiTeCl", "space_group": "P6_3mc", "property": "an insulator's quasiparticle gap, as photoemission measures it", "method": {"name": "G₀W₀, starting from the crystal as relaxed in r²SCAN+rVV10", "program": "dft", "settings": {"start": "r²SCAN"}, "as_run": ["G₀W₀ from r²SCAN, by the DFT code, on the structure that r²SCAN+rVV10 relaxed in the DFT code, with the screening's full dependence on frequency and without spin–orbit coupling or phonons."], "by_quantity": ["band gap, least direct gap: G₀W₀ from r²SCAN"], "in_general": "One step of many-body perturbation theory corrects a starting functional's band edges for screened exchange and correlation. Excitons, phonons and spin–orbit coupling, which usually lower absorption edges, are left out. Started from r²SCAN it averaged 0.1 eV above 24 simple solids' measured gaps, and started from HSE06 0.3, scattering by 0.2. From r²SCAN, shallow filled d levels left gaps too narrow, by 1.4 eV in CuCl and 0.5 in ZnO, probably partly because our basis is incomplete. The DFT code calculates the quasiparticle levels. Our own scripts extrapolate them in plane waves and k-points, interpolate the corrections onto the crystal's denser bands, and for heavy atoms may estimate spin–orbit coupling from its effect in r²SCAN."}, "notes": ["G₀W₀ from r²SCAN, by the DFT code, on the structure that r²SCAN+rVV10 relaxed in the DFT code, with the screening's full dependence on frequency and without spin–orbit coupling or phonons."], "values": {"band_gap_by_G₀W₀_from_r²SCAN_in_eV": 2.09, "least_direct_gap_by_G₀W₀_from_r²SCAN_in_eV": 2.13, "excess_of_the_least_direct_gap_over_the_band_gap_by_G₀W₀_from_r²SCAN_in_eV": 0.03}, "structure": {"cell": {"a": 4.257, "c": 12.628}, "sites": [["Bi", "2b", "1/3", "2/3", 0], ["Te", "2b", "1/3", "2/3", 0.3619], ["Cl", "2a", 0, 0, 0.1324]], "relaxed_in": "r²SCAN+rVV10", "starting_structure": "a calculated one from the Materials Project"}, "notes_on_the_results": {"notes": ["Band gap by G₀W₀: 2.09 eV, indirect, from a point near k = (0.04, 0.03, 0) to Γ. At their nearest, the two edges' k-points lie 0.10 Å⁻¹ apart. The least direct gap is 2.13 eV, at Γ. Here k is in the reciprocal axes of the conventional cell.", "In r²SCAN without rVV10, G₀W₀'s two edge states lie 1.54 eV apart. With bare exact exchange in place of r²SCAN's exchange and correlation they would lie 6.2 eV apart, so screening takes back 4.2 eV. The quasiparticles' weights Z are 0.77 at the top and 0.79 at the bottom.", "Convergence: 50 k-points, with the screening and the empty bands cut off at 100 eV, give an unconverged 1.96 eV. Extrapolating the mesh, from 32 and 50 points, changes that by +0.02 eV. Extrapolating the basis, by runs with harder PAW files and cutoffs of up to 260 eV on a coarser mesh, and by a remainder that is fitted to higher cutoffs in small cells, changes it by +0.11 eV. The numerical error is about ±0.06 eV, mostly from the basis.", "Spin–orbit coupling narrows r²SCAN's gap by 0.92 eV, and with its effect on each edge G₀W₀ would give about 1.18 eV."], "on_the_method": {"caveats": ["The numerical error is about ±0.06 eV, mostly from the basis."], "uncertainty_of_the_calculation": {"band gap": "0.06 eV"}}}, "run_times": {"this_calculation": ["G₀W₀@r²SCAN quasiparticle energies with their ground state, 6 runs (6 atoms): from 9 s (4 k-points, 530 bands, 105 eV screening cutoff) to 78 s (4 k-points, 1,932 bands, 260 eV screening cutoff) on 4 vCPUs (AMD EPYC), summing to 3.4 min.", "r²SCAN+rVV10 single point with band energies, 2 runs (6 atoms, 54 k-points): 6 s (bands at 4 k-points) and 12 s (bands at 3 k-points) on 4 vCPUs (AMD EPYC).", "r²SCAN single point, 2 runs (6 atoms): 6 s (54 k-points) and 10 s (243 k-points) on 4 vCPUs (AMD EPYC).", "r²SCAN single point with band energies, 5 runs (6 atoms, 54 k-points): from 4 s (bands at 3 k-points) to 11 s (bands at 48 k-points) on 4 vCPUs (AMD EPYC), summing to 40 s.", "r²SCAN+SOC single point with band energies (6 atoms, 54 k-points, with a search for the band edges over many further k-points): 7 s on 16 vCPUs (AMD EPYC).", "Together these used 21 vCPU-minutes."]}}